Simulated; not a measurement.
{"formula": "Ca4PI5", "space_group": "C2/m", "property": "electric field gradients and quadrupole couplings", "method": {"name": "r²SCAN+rVV10", "program": "dft", "known_error": "In our tests on 74 crystals, 83 quadrupole couplings of various elements lay typically 10% from the measured ones, and within 25% four times in five, though small ones can be far off."}, "notes": ["The gradients are for atoms at rest. Vzz is the tensor's principal value of largest size. A coupling is the size of eQVzz/h, for the isotope's tabulated quadrupole moment Q (Stone, IAEA, INDC(NDS)-0833, 2021). A site's number counts its element's sites in the structure's order.", "Spin–orbit coupling is left out, which can move the gradients at and beside I. In our tests it moved some heavy elements' by next to nothing, and Bi's in Bi₂Se₃ by over half.", "The remaining notes are on the crystal's structure and ground state.", "The gap of a halide in r²SCAN+rVV10 is typically 25 to 35% too narrow, by our tests."], "values": {"sites": {"Ca1": {"Vzz_1e21_V_per_m2": -0.86, "asymmetry": 0.18, "isotope": "43Ca", "quadrupole_coupling_size_MHz": 0.849, "highest_NQR_line_MHz": 0.181}, "Ca2": {"Vzz_1e21_V_per_m2": 1.49, "asymmetry": 0.67, "isotope": "43Ca", "quadrupole_coupling_size_MHz": 1.47, "highest_NQR_line_MHz": 0.3}, "P": {"Vzz_1e21_V_per_m2": -0.44, "asymmetry": 0.03}, "I1": {"Vzz_1e21_V_per_m2": -20.2, "asymmetry": 0.08, "Vzz_axis": "at 88° to its shortest bond (to Ca)", "isotope": "127I", "quadrupole_coupling_size_MHz": 337, "highest_NQR_line_MHz": 101}, "I2": {"Vzz_1e21_V_per_m2": 9.05, "asymmetry": 0.02, "Vzz_axis": "along a (towards a neighbouring Ca)", "isotope": "127I", "quadrupole_coupling_size_MHz": 151, "highest_NQR_line_MHz": 45.2}, "I3": {"Vzz_1e21_V_per_m2": 3.25, "asymmetry": 0.27, "Vzz_axis": "at 51° to its shortest bond (to Ca)", "isotope": "127I", "quadrupole_coupling_size_MHz": 54.0, "highest_NQR_line_MHz": 16.0}}}, "structure": {"cell": {"a": 19.142, "b": 4.345, "c": 8.679, "beta": 103.62}, "sites": [["Ca", "4i", 0.1528, 0, 0.0838], ["Ca", "4i", 0.4982, 0, 0.7778], ["P", "2a", 0, 0, 0], ["I", "2c", 0, 0, 0.5], ["I", "4i", 0.3301, 0, 0.1692], ["I", "4i", 0.331, 0, 0.6575]], "relaxed_in": "r²SCAN+rVV10", "starting_structure": "a calculated one from the Alexandria database"}, "ground_state": {"method": "r²SCAN+rVV10", "program": "dft", "energy_above_hull_meV_per_atom": 9, "magnetic_order": "none"}, "notes_on_the_results": {"notes": ["By Löwdin's projections, I1's p orbital along the axis of Vzz holds 1.90 electrons, and the two across it 1.78 each on average; I2's p orbital along the axis of Vzz holds 1.77 electrons, and the two across it 1.82 each on average; I3's p orbital along the axis of Vzz holds 1.79 electrons, and the two across it 1.81 each on average. These counts move charge from anions to cations, so they compare only between sites with like neighbours, and to about 0.03 electron. In our tests an imbalance of under 0.2 electron followed the gradient poorly."]}, "run_times": {"this_property": ["r²SCAN+rVV10 single point with electric field gradients (10 atoms, 135 k-points): 15 s on 16 vCPUs (Intel Xeon).", "r²SCAN+rVV10 single point (10 atoms, 135 k-points): 15 s on 16 vCPUs (Intel Xeon).", "Together these used 8.0 vCPU-minutes."]}}